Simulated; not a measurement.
{"formula": "VCoNi2", "space_group": "I-4m2", "property": "optical response and colour of a metal", "method": {"name": "r²SCAN", "program": "dft", "known_error": "In our tests on 21 metals, its reflectance near 633 nm missed the measured one by 4 percentage points in the median, but by 19 to 28 in copper, TiN and AuAl₂, and in an earlier test by 38 in VN."}, "notes": ["The spectrum is that of independent particles, without local fields or spin–orbit coupling. The free electrons' damping isn't calculated, but taken as 0.1 eV. The transitions between bands are smeared by 0.1 eV, and their lifetimes, which would smooth peaks and dips, are left out.", "A reflectance is a flat surface's at normal incidence, and the colour is that of its mirror reflection in daylight. They and ε are means over polarisations. The film is free-standing and has that mean ε, and the sunlight is AM1.5G. The sphere is far smaller than the wavelength, and a value for a range is a mean over photon energy.", "These are the figures of the magnetic order that is given, and can change much with that order. The plasma energy and colour can be far off if the moments are false.", "The lowest plasmon is taken as the first energy at which ε₁ rises through zero with an ε₂ under 2, or under 5 if that zero is sharp. The strongest peak of energy loss can lie far higher. Over 8 eV ε₁ often grazes zero, so the plasmon can be many eV wide, and another zero could have counted. Its energy hasn't been tested against measurement.", "The remaining notes are on the crystal's structure and ground state.", "r²SCAN puts the magnetic metals Cr, Fe and Co too low in energy beside many of their compounds, so one that has been made can seem unstable, most of all where that element is among its competing phases.", "r²SCAN can give a metal moments that are too large, or that the real one lacks, and can choose the wrong order."], "values": {"unscreened_plasma_energy_of_free_electrons_eV": 3.94, "least_unscreened_plasma_energy_over_polarisations_eV": 3.8, "polarisation_of_plasmon_and_onset": "none, as they are those of the mean ε", "lowest_plasmon_eV": 12.48, "interband_onset_eV": null, "reflectance_percent": {"450 nm": 72, "550 nm": 65, "633 nm": 65, "650 nm": 66}, "permittivity_at_633_nm": {"ε1": 1.1, "ε2": 44}, "interband_ε2": {"0.5 eV": 57, "0.75 eV": 42, "1 eV": 33, "1.25 eV": 38, "1.5 eV": 46, "2 eV": 42, "3 eV": 22, "5 eV": 6.8}, "colour_CIELAB": {"L*": 85, "a*": 1, "b*": -5, "C*": 5}, "sunlight_absorbed_by_an_opaque_piece_percent": 35, "daylight_through_a_10_nm_film_percent": 9, "width_of_hyperbolic_range_eV": 0.0, "absorption_of_a_small_sphere_in_water_um2_per_um3": {"400 to 700 nm": 6.9, "700 to 1350 nm": 2.5}, "mean_interband_ε2_from_800_to_2500_nm": 41}, "structure": {"cell": {"a": 3.55, "c": 6.985}, "sites": [["V", "2a", 0, 0, 0], ["Co", "2c", 0, 0.5, 0.25], ["Ni", "2b", 0, 0, 0.5], ["Ni", "2d", 0, 0.5, 0.75]], "relaxed_in": "r²SCAN", "starting_structure": "a calculated one from the Alexandria database"}, "ground_state": {"method": "r²SCAN", "program": "dft", "energy_above_hull_meV_per_atom": 38, "magnetic_order": "ferrimagnetic"}, "notes_on_the_results": {"notes": ["The free electrons' plasma energy is 3.94 eV (4.0 across c and 3.8 along c). The mean ε₁ first rises through zero at 0.67 eV, but with an ε₂ of 53 that is too damped to count as a plasmon. The lowest zero that is sharp, or has little loss, is the plasmon at 12.48 eV.", "Up to 8 eV, the mean ε₂ of the transitions between bands has local peaks of 52 at 1.7 eV and 5.3 at 7.2 eV. It is already over 1 at 0.3 eV, the lowest energy that is looked at, so no onset is given. A clear window, in which it stays under 1 just above the plasmon, is looked for only where the plasmon lies under 5 eV.", "At 633 nm, depending on the polarisation, it reflects 66% across c and 64% along c, a contrast of 2 points.", "The absorption of a small sphere of it in water has no strong, clear peak between 0.5 and 5 eV, but rises to 67 μm² per μm³ by 5 eV. The sphere's plasmon needs ε₁ near −3.5 and a small ε₂.", "From 2.18 eV to 2.42 eV, ε₁ is negative for one polarisation and positive for another, and that is the widest of several such stretches. But to count as hyperbolic it has to be larger in size than ε₂ in both, and no such range is 0.05 eV wide. Within that stretch it comes nearest at 2.32 eV, where ε is −6.2 + 43i across c and 6.7 + 44i along c.", "The remaining notes are on the crystal's structure and ground state.", "Another structure of this formula, one built by analogy with a form of TaCoNi₂, in space group Amm2, lies 14 meV per atom below the crystal."]}, "run_times": {"this_property": ["r²SCAN single point with independent-particle optics (4 atoms, 4,800 k-points, 70 bands, k·p interpolation between the k-points, spin-polarised): 5.2 min on 4 vCPUs (Intel Xeon)."]}}